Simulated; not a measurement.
{"formula": "Ag2InGeSe4", "space_group": "Pmn2_1", "property": "orbital make-up of the electronic states", "method": {"name": "r²SCAN+rVV10, with Löwdin's projections of the states", "program": "our DFT code", "known_error": "In our tests on 61 crystals, our DFT code and VASP agreed within 0.05 eV on a centre and 1 point on a share nine times in ten, but another choice of orbitals often changes a share by 10 to 60% of itself, and typically moves a centre by 0.1 eV, or by 0.3 for an early metal's d and 0.7 for a metal's p."}, "notes": ["Our DFT code projects the states on free atoms' orbitals, made orthogonal by Löwdin's method, and our own script averages over energy, so counts and shares are approximate.", "A shell's centre is the mean energy of the middle 80% of its filled states, over all its element's atoms, and its marks are the means around their 10% and 90% points. Its count includes its share of the bonds, so a formally empty shell has one too.", "Energies are from the Fermi level, and states are counted down to −12 eV, or −17 for In 5s, In 5p, Ge 4s, Ge 4p and Se 4p. A shell may have gaps between its marks, so its centre is a mean and needn't be a level. Weight in a distant band can pull a mark far out, and the centre too.", "Densities of states are of both spins, and are converged to about 5%, except beside narrow peaks and in dips. Those at the Fermi level are averaged over about 0.1 eV, so beside a steep edge they take in its tail.", "The rest of the states lies in shells that aren't named, such as most elements' outer s, or in no orbital, as between the atoms. Most metals' empty p shells aren't projected on, so their neighbours' counts and shares take in part of that weight.", "These states are calculated without spin–orbit coupling, which would split In 5p and Se 4p."], "values": {"filled_shells": {"Ag 4d": {"electrons_per_atom": 9.8, "centre_eV": -4.02, "lower_mark_eV": -5.1, "upper_mark_eV": -2.2}, "In 5s": {"electrons_per_atom": 1.1, "centre_eV": -6.44, "lower_mark_eV": -12.6, "upper_mark_eV": -1.8}, "In 5p": {"electrons_per_atom": 1.6, "centre_eV": null, "lower_mark_eV": null, "upper_mark_eV": -1.4}, "Ge 4s": {"electrons_per_atom": 1.5, "centre_eV": -9.24, "lower_mark_eV": -14.6, "upper_mark_eV": -2.3}, "Ge 4p": {"electrons_per_atom": 2.1, "centre_eV": null, "lower_mark_eV": null, "upper_mark_eV": -2.2}, "Se 4p": {"electrons_per_atom": 4.6, "centre_eV": -3.65, "lower_mark_eV": -6.3, "upper_mark_eV": -1.4}}, "states_at_the_fermi_level_per_eV_per_atom": 0.16, "mean_states_per_eV_per_atom_in_ranges_from_the_fermi_level": {"−1.5 to 0 eV": 0.34, "−0.3 to 0 eV": 0.22, "0 to 0.3 eV": 0.16, "0 to 1.5 eV": 0.21}, "shares_at_the_fermi_level_percent": {"Se 4p": 44, "Ge 4s": 16, "In 5p": 11, "Ge 4p": 8, "In 5s": 8, "Ag 4d": 4, "the rest": 9}, "states_at_the_fermi_level_per_eV_per_atom_of_its_element": {"Ag 4d": 0.023, "In 5s": 0.1, "In 5p": 0.14, "Ge 4s": 0.21, "Ge 4p": 0.11, "Se 4p": 0.14}}, "structure": {"cell": {"a": 8.957, "b": 7.06, "c": 6.717}, "sites": [["Ag", "4b", 0.2518, 0.188, 0], ["In", "2a", 0, 0.6645, 0.0144], ["Ge", "2a", 0, 0.3199, 0.5145], ["Se", "2a", 0, 0.3161, 0.1496], ["Se", "2a", 0, 0.6491, 0.6187], ["Se", "4b", 0.2437, 0.1775, 0.6085]], "relaxed_in": "r²SCAN+rVV10", "starting_structure": "a calculated one from the Alexandria database"}, "ground_state": {"method": "r²SCAN+rVV10", "program": "our DFT code", "energy_above_hull_meV_per_atom": 96, "magnetic_order": "none"}, "notes_on_the_results": {"notes": ["Part of In 5p lies far down, among the s bands, which pull its lower mark down to −14.0 eV, and can pull its centre too, which comes out at −5.98 eV, so neither is given as a value.", "Part of Ge 4p lies far down, among the s bands, which pull its lower mark down to −13.8 eV, and can pull its centre too, which comes out at −5.82 eV, so neither is given as a value.", "Within 1.5 eV of the Fermi level the density of states, per eV and atom and averaged over about 0.1 eV, is highest (1.18) at −1.35 eV. It stays above half of that from −2.28 to −1.18 eV, which reaches beyond those 1.5 eV. Within 1.5 eV of the Fermi level it is lowest (0.010) at −0.85 eV."]}, "run_times": {"this_property": ["Our DFT code, r²SCAN+rVV10 single point with density of states (16 atoms, 120 k-points, 800-point k-mesh for the density of states): 2.2 min on 16 vCPUs (AMD EPYC)."]}}